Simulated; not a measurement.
{"film": "Ru", "face": "Ru(10-11)", "precursor": "RuCp2", "co_reactants": ["CH3OH"], "abbreviations": {"CpH": "cyclopentadiene, C5H6", "Cp": "cyclopentadienyl, C5H5"}, "about": "A calculated cycle of thermal atomic layer deposition (ALD), in growth on one face of the film itself, so it says nothing of nucleation on another material. Its values are calculated, and use a measurement only where they say so. The precursor and the process may never have been tried, and volatility wasn't calculated. * marks an adsorbed species, (g) a gas and (s) a solid. Formulas show which atoms are joined, and no multiple bonds.", "caveat": "In rev-vdW-DF2's tests of this slab with Cl, CO and an adatom, a finer k-mesh than the energies' moved an energy of adsorption by up to 0.02 eV (1.0%), a wider cell (where the site was the same) by 0.008 eV (0.4%), and more held layers by 0.09 eV (4.8%), where the percentages are of those energies' mean size.", "series": ["Thermal ALD on Ru(10-11) with CH3OH, in which the metal's precursor changes", "Thermal ALD on Ru(10-11) from RuCp2, in which the co-reactant changes", "Thermal ALD from RuCp2 and CH3OH, in which the film or its face changes"], "conditions": "RuCp2 at 10 Pa for 2 s, then CH3OH at 100 Pa for 10 s, each followed by 5 s in vacuum.", "method": {"slab": "The slab was cut from the crystal at rev-vdW-DF2's lattice (a = 2.711, c = 4.276 Å), and is 6.5 Å thick, with its lowest 50% of atoms held. In rev-vdW-DF2 its surface energy is 10% above that of the lowest face that was tried, (0001).", "dft": "Plane-wave PAW DFT in our DFT code. Each adsorbed fragment and each step was calculated alone on a slab about 11 to 14 Å wide. Learned potentials proposed poses and paths, and rev-vdW-DF2 gave the structures and the adsorbates' harmonic vibrations. r²SCAN+rVV10, optB88-vdW and RPBE are single points on those. optB88-vdW is close kin to rev-vdW-DF2, so their agreement shows little. RPBE has no dispersion, and can leave a molecule unbound on those structures, which acts as a false barrier to its landing, so its kinetics means little for bulky precursors.", "network": "The steps were listed by rule: the loss of each ligand, the scissions of small fragments, chosen transfers of H and of ligands, and the ways to volatile products. A step outside that list may be faster. A metal complex or silane that any of our cycles doses is taken only in the pose in which it lands, even where a step makes it on the face. Some have a form that is lower by 0.2 to about 2 eV, so such a step can be far too slow. A larger ligand breaks down only by the one or two routes that a rough search with the learned potential PET-MAD found easiest, and takes H in one order. That choice matters: for one Ru precursor, adding other cycles' carbon fragments cut the growth 7 to 600 times, and the precursor's own deposition thousands of times.", "rates": "Harmonic transition-state theory, on the adsorbates' own modes less a saddle's lowest, with those under 50 cm⁻¹ raised to that, and ideal gases with their full entropy. There's no tunnelling, and equivalent paths count once. Diffusion and a molecule's landing in its adsorbed state are assumed to have no barrier. An atom joins or leaves a solid, with no barrier, as a bare adatom. On a flat face a lone one usually lies well above the solid, so the last ligand may leave more easily at a real step or island. A metal atom can also do so with one of the face's O, as at a kink, and in a further run with one halogen. Either can give etching, which may or may not be real. Where DFT's layers of a compound film's own elements, or of Al or Zn, gather into islands, atoms also pass straight between those and the solids, which can speed etching as well as growth, though a step's values are a lone adatom's. Other atoms first have to leave theirs.", "simulation": "Our own mean-field rate equations, with 15 sites a nm² and nothing fitted to measurements, ran from the clean face for up to 100 cycles. Residues can go on building up for thousands, so even a growth that isn't marked as still changing may later fall, or stop. By-products never return, one with a metal, Si or B but no C or H leaves no faster than its vapour pressure in that functional allows (where it isn't also a reactant, and the calculated solids and 100 Pa of O2 can make it up; RPBE's is often many powers of ten above the others', and can give false etching), and the face keeps its structure. In a cycle, residues stay on top and block the face, and a solid that their chemical potentials favour is only noted. The precursor was also run by itself, on the steps that all its cycles on this face share, and once more with its metal's carbides, nitrides, oxides and phosphides free to grow and one atomic layer of the film within reach. Any carbon of its own can also become graphite, with no barrier, in a third such run, and in no other. In those three its own O, and its N except on a nitride, are crowded as its other fragments are. No other solid has a surface of its own, so the model can miss the growth of an oxide that ends a real window. The cycles ended sooner only where they repeated exactly, or were very slow to integrate. Any others are marked as still changing if their deposit varied by over 5% plus 0.005 atoms a nm² in the last 30, unless they swing. A swing's mean can depend on the time steps. Bare foreign adatoms that are under 1e-20 a site name no solid, unless the face also holds islands of them, or bare carbon chains.", "crowding": "A fragment's binding weakens as in DFT's layers of it, or of one with the same two or more atoms other than H, and steeply beyond the densest, which a small cell can make too sharp for a large ligand. Any other, and NH3, is raised by the layer's spreading pressure times its van der Waals footprint, and if it's volatile by at most its binding. Any attraction in DFT's layers is left out, unless single atoms gather into islands. A gas with a calculated vapour pressure counts as volatile above 1e-4 Pa, a sharp switch that can itself start or stop the growth. Only this cycle's own layers lend their curves, so another cycle on this face may crowd the same fragment differently. A molecule that may lie on top of the layer takes almost no room, so one that evaporates slowly can pile up past a layer. A metal complex's saddle is raised as its reactants are, and any other by the mean of its two sides. There are no hydrogen bonds between unlike species, so NH3 and H2O are hindered too much. In 5678 of our rev-vdW-DF2 calculations of a fragment or a saddle in a layer of another, made after this rule was chosen, the mean rise was 0.52 eV, and 0.80 eV by this rule, whose mean error was 0.50 eV (77% of the rises' mean size). 40% of those layers were of O, CO, Cl or F, and 75% on pure metals. A full layer can jam, since a step's products need their whole size in it, which can give a false lack of growth. Growth can be very sensitive to those sizes: making one residue 7% smaller cut one cycle's a hundredfold, and giving fragments that differ only in H their own sizes, in place of one, moved some onsets by over 200 K, in several functionals alike. The model also assumes that H crowds only H, that bare metal atoms crowd only each other, that a co-reactant's own O, N, halogen, Si, B, Al or Zn species crowd only each other (but for O beside a halide or oxide precursor), and that all the rest crowd each other. In DFT's layers those groups do crowd each other. The assumption stands in for a real layer's defects and for reactions on top of it, so the groups' amounts can add up to more than a real face holds. One further run has a single group. Where a layer was calculated in two cells, and its lone fragment binds more strongly in the wider one than in the narrower, that gain is left out, as is any smaller repulsion."}, "checks_against_measurements": ["This model missed our pass mark against published processes (70% of each outcome right, and temperatures within 50 K, better than guessing their median and 75% in order). So did an earlier version, whose cases guided its changes. It ran at its own doses, on flat faces, and is fitted to no case, but wasn't built blind to any. Growth counted, self-limited or not, at any temperature that the paper tried, unless one foreign solid stayed favoured. The figures are rev-vdW-DF2's. Its new cases are too few for a pass. Of 6 processes that grew the metal, it grew it in 3, but all of those are just old cases with one more dose. In 6 that grew an oxide or a nitride, it grew no metal, but nothing else either. For 7 precursors, its temperatures of decomposition were a mean 219 K from the published ones (42% of the absolute temperature; +162 K with its sign), or 120 K (23%; +40 K) if their carbon can become graphite, against 85 K for guessing their median. Many of the published ones are only upper bounds, and one is disputed. On the old cases, which are no test of the changes, it grew the metal in 19 of the 24 that did (RPBE in 4, and rev-vdW-DF2 in 2 if every adsorbate crowds every other), and wrongly in 3 of the 11 that didn't. It was off by 78 K (16%; +58 K) in 18 lowest reported temperatures of growth, against 47 K for guessing, and by 267 K (50%; +255 K) in 8 of decomposition, or 126 K (24%; +37 K) with graphite, against 86 K. Temperatures outside 50 to 650 °C count as those ends, and without graphite 9 of the 15 precursors didn't decompose below 650 °C. Most of the processes that grew the metal burn the ligands of Ru, Rh or Ir, and none confirms the model's growth from a chloride, or of a silicide or an aluminide.", "The model also missed our pass mark on published processes for Co, Cu, Ni, Pt, W and four nitrides, with no silicide or aluminide among them. They were listed beforehand, but the model was then changed after runs on closely related cycles, and a few weren't calculated. In rev-vdW-DF2 it grew the metal in 13 of 15 that did (7 if every adsorbate crowds every other, and 4 in RPBE), though two of those were only a Cu precursor's own decomposition. The count stayed at 13 until more of nitrogen's steps were added, which made it 14, but that came after these results had been seen, so the gain is no test. It grew the metal in just 2 of 12 more that had been set aside as poorer tests. It grew a conducting nitride in 2 of 10 that did, and only from 450 °C. Of 28 that gave an oxide, another nitride or nothing, it wrongly grew the conductor in 11 (4 with that crowding), and nothing in 14. With O₂ or O₃ as the only co-reactant, all 12 processes of Co, Cu, Ni and W really gave oxides, but it gave the metal in 7. It was off by a mean 122 K (23% of the absolute temperature; +89 K with its sign) in 11 lowest reported temperatures of growth, most of all on the nitrides, against 79 K for guessing their median. In 11 temperatures of decomposition, many only bounds and none on Cu or Ni, it was off by 264 K (51%; +264 K), or 135 K (26%; +84 K) with graphite, against 66 K. Those figures count as 650 °C the 2 that didn't grow below that, and the 7 that didn't decompose (1 with graphite).", "Against the tabulated enthalpies of 26 whole reactions of 12 precursors (halides, carbonyls and RuO₄), for each molecule of precursor, the mean absolute error was 1.57 eV (47% of the mean size) in rev-vdW-DF2, 1.59 (47%) in r²SCAN+rVV10, 1.94 (57%) in optB88-vdW and 1.76 (52%) in RPBE. Every one was too far uphill in every method, so the methods' spread doesn't show this error. VASP repeated three of them in all but RPBE, and was a further 0.05 to 0.36 eV uphill (2% to 13% of the error). In rev-vdW-DF2, 93 differences between them of over 0.3 eV (5.1 on average) were 15% off, and 95% had the right sign. So rev-vdW-DF2 missed our pass mark (0.5 eV and 15%). For 3 that burn two precursors' ligands, the mean absolute error was 5.53 eV (8.9% of the mean size) in rev-vdW-DF2, 4.46 (7.1%) in r²SCAN+rVV10, 5.67 (9.1%) in optB88-vdW and 4.88 (7.8%) in RPBE. So rev-vdW-DF2 missed our pass mark (the same).", "Against 15 barriers of small molecules on Ru, Rh, Ir and NiAl, derived from measurements (three are those of functionals that match molecular beams, one of them RPBE), the mean absolute error was 0.41 eV (46% of the mean size) in rev-vdW-DF2, 0.50 (55%) in r²SCAN+rVV10, 0.35 (39%) in optB88-vdW and 0.16 (18%) in RPBE. On average rev-vdW-DF2 put the 7 from the gas 0.56 eV (77%) too low, the 5 splittings on the surface 0.29 eV (31%) too low and the 3 recombinations 0.28 eV (22%) too high. In rev-vdW-DF2, 29 differences between them of over 0.2 eV (0.87 on average) were 58% off, and 86% had the right sign. So rev-vdW-DF2 missed our pass mark (0.2 eV and 25%, with differences under 50% off and 85% right in sign). RPBE met it. Trends between faces are barely tested. No measured case had a halogen, a precursor or a large ligand, or was on Mo or a silicide.", "Against 9 binding energies of H, O and small molecules on Ru, Rh and Ir, derived from measurements, the mean absolute error was 0.33 eV (29% of the mean size) in rev-vdW-DF2, 0.49 (43%) in r²SCAN+rVV10, 0.33 (29%) in optB88-vdW and 0.29 (25%) in RPBE. In rev-vdW-DF2, all of them were too strong. RPBE's error is mostly that of NH₃ and two alkanes, which it binds too weakly or not at all. In rev-vdW-DF2, 7 differences between them of over 0.2 eV (0.61 on average) were 25% off, and 100% had the right sign. So rev-vdW-DF2 missed our pass mark (0.2 eV and 25%, with differences under 50% off and 85% right in sign). Trends between faces are barely tested. No measured case had a halogen, a precursor or a large ligand, or was on Mo or a compound."], "this_network": {"fragments": 65, "steps": {"with a saddle": 88, "with no saddle on their lowest proposed path": 1, "with an estimated top": 3}, "layers": 12}, "how_steps_are_given": "Each functional's list is the reaction energy and the barrier (electronic, in eV), and log10 of the rate constant per second at 200, 300 and 400 °C. All are for the bare face, and count from reactants that lie apart, so crowding changes them. A rate is the constant times each reactant's coverage, and a landing's is for one site at its dose's pressure. The bonds and the prefactor are rev-vdW-DF2's, and the prefactor goes with the electronic barrier at 300 °C. The lists of fastest steps rank only scissions, chosen transfers and desorption, and not additions or most other reverse steps, which may be faster.", "cycle": {"simulation": "rev-vdW-DF2's at 400 °C", "outcome": "no growth of Ru, with solid C favoured", "route": "A closed route for one unit of film, which doesn't run at any useful rate. It's pieced together from the commonest steps in any of that simulation's cycles, with a preference for taking up a co-reactant and for ordinary by-products.", "net": {"reaction": "RuCp2(g) + CH3OH(g) → Ru(s) + 2 CpH(g) + HCHO(g)", "electronic energy, and free energy at 200, 300 and 400 °C with each gas at 1 bar, in eV": {"rev-vdW-DF2": [1.22, 0.18, -0.01, -0.19], "r²SCAN+rVV10": [1.52, 0.48, 0.29, 0.11], "optB88-vdW": [1.1, 0.06, -0.13, -0.31], "RPBE": [1.11, 0.07, -0.12, -0.3]}, "agreement": "The functionals disagree on the sign at 300 °C, where they differ by up to 0.42 eV, or 305% of its mean size.", "by_other_methods": {"about": "Enthalpy at 298 K, partly from measurement. The gases and the solid's free atoms are in each method, in Gaussians, with rev-vdW-DF2's vibrations. The atoms condense by their elements' measured enthalpies of sublimation (CRC Handbook, 2000), and a compound forms from its elements in rev-vdW-DF2. It has no spin–orbit coupling, whose lowering of a heavy atom would put deposition further downhill. No rate or simulation uses it. Against the tabulated enthalpies of 12 reductions of gaseous halides and oxides by H₂, the mean absolute error was 0.46 eV (20% of the mean size) in ωB97M-V, 0.55 (23%) in ωB97M(2) and 0.35 (15%) in CCSD(T). So ωB97M-V missed our pass mark (0.5 eV and 15%). On the 26 reactions by which the slabs' methods were checked, the mean absolute error was 0.72 eV (21% of the mean size) in ωB97M-V, 0.85 (25%) in ωB97M(2) and 0.32 (9.4%) in CCSD(T). On the 3 that burn ligands, the mean absolute error was 1.68 eV (2.7% of the mean size) in ωB97M-V, 1.68 (2.7%) in ωB97M(2) and 0.32 (2.1%) in CCSD(T) (on the 1 that gave a value). No scored case had Rh or Ir.", "enthalpy_at_25_°C_eV": {"CCSD(T)": 1.45, "ωB97M-V": 1.12, "ωB97M(2)": 1.85}}}, "doses": [{"dose": "RuCp2", "sum": "RuCp2(g) + CCHCHC* → Ru(s) + 2 CpH(g) + 2 C2*", "steps": [{"step": "RuCp2(g) → RuCp2*", "rev-vdW-DF2": [-1.32, 0.0, 3.7, 3.7, 3.6], "r²SCAN+rVV10": [-1.63, 0.0, 3.7, 3.7, 3.6], "optB88-vdW": [-1.25, 0.0, 3.7, 3.7, 3.6], "RPBE": [0.31, 0.31, -3.1, -2.4, -1.9]}, {"step": "RuCp2* → Ru(cyclo[CCHCHCHCH])(Cp)* + H*", "rev-vdW-DF2": [-3.0, 0.38, 10.4, 10.9, 11.2], "r²SCAN+rVV10": [-3.18, 0.38, 10.5, 10.9, 11.2], "optB88-vdW": [-2.92, 0.46, 9.6, 10.2, 10.6], "RPBE": [-2.24, 0.53, 8.9, 9.6, 10.1], "bonds_at_the_saddle": "C–H 1.55 Å", "log10_prefactor": 14.2}, {"step": "Ru(cyclo[CCHCHCHCH])(Cp)* → Ru(Cp)* + cyclo[CCHCHCHCH]*", "rev-vdW-DF2": [-0.05, 0.61, 7.0, 8.0, 8.7], "r²SCAN+rVV10": [-0.06, 0.65, 6.6, 7.7, 8.4], "optB88-vdW": [-0.01, 0.65, 6.5, 7.6, 8.4], "RPBE": [-0.11, 0.68, 6.2, 7.4, 8.2], "bonds_at_the_saddle": "Ru–C 2.63 Å", "log10_prefactor": 13.3}, {"step": "Ru(Cp)* → Ru* + (Cp)*", "note": "Its top is the highest of several saddles.", "rev-vdW-DF2": [-0.21, 4.6, 5.9, 6.8], "r²SCAN+rVV10": [-0.23, 4.7, 5.9, 6.8], "optB88-vdW": [-0.03, 0.83, 3.7, 5.1, 6.1], "RPBE": [0.5, 1.37, -2.0, 0.4, 2.1], "bonds_at_the_saddle": "Ru–C 2.92 Å", "log10_prefactor": 12.4}, {"step": "CCHCHC* → 2 CHC*", "rev-vdW-DF2": [0.2, 1.47, -1.1, 1.5, 3.4], "r²SCAN+rVV10": [0.11, 1.52, -1.6, 1.1, 3.0], "optB88-vdW": [0.28, 1.5, -1.4, 1.2, 3.1], "RPBE": [0.21, 1.53, -1.7, 1.0, 2.9], "bonds_at_the_saddle": "C–C 2.02 Å", "log10_prefactor": 14.5}, {"step": "CHC* → C2* + H*", "times": "2", "rev-vdW-DF2": [0.4, 1.44, -0.4, 2.0, 3.7], "r²SCAN+rVV10": [0.31, 1.44, -0.4, 2.0, 3.7], "optB88-vdW": [0.47, 1.51, -1.2, 1.3, 3.1], "RPBE": [0.49, 1.49, -1.0, 1.5, 3.3], "bonds_at_the_saddle": "C–H 1.46 Å", "log10_prefactor": 14.6}, {"step": "cyclo[CCHCHCHCH]* + H* → (Cp)*", "rev-vdW-DF2": [-0.01, 0.65, 6.4, 7.7, 8.5], "r²SCAN+rVV10": [0.04, 0.72, 5.7, 7.0, 8.0], "optB88-vdW": [-0.06, 0.64, 6.6, 7.8, 8.6], "RPBE": [-0.04, 0.65, 6.4, 7.7, 8.5], "bonds_at_the_saddle": "C–H 1.65 Å", "log10_prefactor": 13.3}, {"step": "(Cp)* + H* → CpH*", "times": "2", "rev-vdW-DF2": [0.66, 0.97, 2.7, 4.6, 5.9], "r²SCAN+rVV10": [0.7, 1.04, 2.0, 4.0, 5.4], "optB88-vdW": [0.61, 0.97, 2.8, 4.6, 5.9], "RPBE": [0.6, 0.93, 3.1, 4.9, 6.1], "bonds_at_the_saddle": "C–H 1.54 Å", "log10_prefactor": 13.1}, {"step": "CpH* → CpH(g)", "times": "2", "rev-vdW-DF2": [2.74, 2.74, -11.1, -6.0, -2.4], "r²SCAN+rVV10": [3.17, 3.17, -15.6, -9.7, -5.6], "optB88-vdW": [2.5, 2.5, -8.5, -3.8, -0.6], "RPBE": [1.08, 1.08, 6.6, 8.7, 10.0], "log10_prefactor": 18.1}, {"step": "Ru* → Ru(s)", "reaction_energy_eV": {"rev-vdW-DF2": -0.82, "r²SCAN+rVV10": -0.86, "optB88-vdW": -0.75, "RPBE": -0.7}}]}, {"dose": "CH3OH", "sum": "CH3OH(g) + 2 C2* → CCHCHC* + HCHO(g)", "steps": [{"step": "CH3OH(g) → CH3OH*", "rev-vdW-DF2": [-0.82, 0.0, 5.2, 5.1, 5.1], "r²SCAN+rVV10": [-0.97, 0.0, 5.2, 5.1, 5.1], "optB88-vdW": [-0.85, 0.0, 5.2, 5.1, 5.1], "RPBE": [-0.23, 0.0, 3.9, 3.7, 3.6]}, {"step": "CH3OH* → CH3O* + H*", "rev-vdW-DF2": [-0.95, 0.48, 9.3, 9.8, 10.3], "r²SCAN+rVV10": [-1.07, 0.53, 8.8, 9.4, 9.9], "optB88-vdW": [-0.89, 0.53, 8.7, 9.4, 9.9], "RPBE": [-0.69, 0.7, 7.0, 8.0, 8.7], "bonds_at_the_saddle": "O–H 1.27 Å", "log10_prefactor": 14.1}, {"step": "CH3O* → HCHO* + H*", "rev-vdW-DF2": [-0.35, 0.73, 6.2, 7.3, 8.1], "r²SCAN+rVV10": [-0.46, 0.73, 6.2, 7.3, 8.1], "optB88-vdW": [-0.21, 0.81, 5.4, 6.6, 7.5], "RPBE": [-0.1, 0.84, 5.1, 6.4, 7.3], "bonds_at_the_saddle": "C–H 1.43 Å", "log10_prefactor": 13.7}, {"step": "HCHO* → HCHO(g)", "rev-vdW-DF2": [1.95, 1.95, -3.0, 0.6, 3.1], "r²SCAN+rVV10": [2.24, 2.24, -6.1, -2.0, 0.9], "optB88-vdW": [1.85, 1.85, -1.9, 1.4, 3.8], "RPBE": [1.05, 1.05, 6.6, 8.5, 9.8], "log10_prefactor": 17.7}, {"step": "C2* + H* → CHC*", "times": "2", "rev-vdW-DF2": [-0.4, 1.03, 2.8, 4.6, 6.0], "r²SCAN+rVV10": [-0.31, 1.13, 1.7, 3.8, 5.3], "optB88-vdW": [-0.47, 1.04, 2.6, 4.5, 5.9], "RPBE": [-0.49, 1.01, 3.0, 4.9, 6.2], "bonds_at_the_saddle": "C–H 1.46 Å", "log10_prefactor": 13.7}, {"step": "2 CHC* → CCHCHC*", "rev-vdW-DF2": [-0.2, 1.27, -0.8, 1.6, 3.3], "r²SCAN+rVV10": [-0.11, 1.41, -2.3, 0.4, 2.2], "optB88-vdW": [-0.28, 1.22, -0.3, 2.0, 3.6], "RPBE": [-0.21, 1.32, -1.3, 1.1, 2.9], "bonds_at_the_saddle": "C–C 2.02 Å", "log10_prefactor": 12.8}]}]}, "competing_reactions": {"fastest_steps_of_each_reactant_and_ligand": {"RuCp2*": [{"step": "RuCp2* → Ru(cyclo[CCHCHCHCH])(Cp)* + H*", "values": "as above"}, {"step": "RuCp2* → RuCp2(g)", "rev-vdW-DF2": [1.32, 1.32, 2.4, 4.8, 6.4], "r²SCAN+rVV10": [1.63, 1.63, -0.9, 2.1, 4.1], "optB88-vdW": [1.25, 1.25, 3.2, 5.4, 7.0], "RPBE": [-0.31, 0.0, 13.0, 13.1, 13.1], "log10_prefactor": 16.4}, {"step": "RuCp2* → Ru(Cp)* + (Cp)*", "rev-vdW-DF2": [-3.06, 1.25, 0.1, 2.3, 3.9], "r²SCAN+rVV10": [-3.21, 1.27, -0.1, 2.1, 3.7], "optB88-vdW": [-2.98, 1.22, 0.4, 2.5, 4.1], "RPBE": [-2.39, 1.23, 0.3, 2.5, 4.0], "bonds_at_the_saddle": "Ru–C 2.27 Å", "log10_prefactor": 13.3}], "CH3OH*": [{"step": "CH3OH* → CH3O* + H*", "values": "as above"}, {"step": "CH3OH* → CH3OH(g)", "rev-vdW-DF2": [0.82, 0.82, 7.9, 9.2, 10.2], "r²SCAN+rVV10": [0.97, 0.97, 6.3, 7.9, 9.0], "optB88-vdW": [0.85, 0.85, 7.6, 9.0, 9.9], "RPBE": [0.23, 0.23, 13.0, 13.1, 13.1], "log10_prefactor": 16.5}, {"step": "CH3OH* → CH2OH* + H*", "rev-vdW-DF2": [-0.46, 0.52, 7.8, 8.5, 9.0], "r²SCAN+rVV10": [-0.6, 0.51, 7.9, 8.6, 9.0], "optB88-vdW": [-0.29, 0.62, 6.7, 7.6, 8.2], "RPBE": [-0.1, 5.5, 6.6, 7.4], "bonds_at_the_saddle": "C–H 1.47 Å", "log10_prefactor": 13.1}], "(Cp)*": [{"step": "(Cp)* → cyclo[CCHCHCHCH]* + H*", "rev-vdW-DF2": [0.01, 0.65, 7.5, 8.5, 9.2], "r²SCAN+rVV10": [-0.04, 0.68, 7.2, 8.2, 9.0], "optB88-vdW": [0.06, 0.69, 7.1, 8.1, 8.9], "RPBE": [0.04, 0.68, 7.2, 8.2, 9.0], "bonds_at_the_saddle": "C–H 1.65 Å", "log10_prefactor": 14.2}, {"step": "(Cp)* → CHCHCHCHCH*", "rev-vdW-DF2": [-0.06, 0.56, 7.4, 8.4, 9.1], "r²SCAN+rVV10": [-0.18, 0.58, 7.2, 8.2, 8.9], "optB88-vdW": [0.01, 0.6, 7.0, 8.1, 8.8], "RPBE": [-0.07, 0.58, 7.2, 8.2, 9.0], "bonds_at_the_saddle": "C–C 1.94 Å", "log10_prefactor": 13.3}]}, "the_precursor_alone": {"about": "One dose and purge of the precursor on the clean face at 400 °C, in rev-vdW-DF2's simulation.", "gases_given_off_less_taken_up_per_nm2": {"H2(g)": 4.5, "RuCp2(g)": -1.8}, "left_on_each_nm2": {"CCHCHC*": 4.4, "C2*": 0.072}, "one_of_its_routes": "RuCp2(g) → Ru(s) + 5/2 CCHCHC* + 5/2 H2(g)", "steps": [{"step": "RuCp2(g) → RuCp2*", "values": "as above"}, {"step": "RuCp2* → Ru(cyclo[CCHCHCHCH])(Cp)* + H*", "values": "as above"}, {"step": "Ru(cyclo[CCHCHCHCH])(Cp)* → Ru(Cp)* + cyclo[CCHCHCHCH]*", "values": "as above"}, {"step": "Ru(Cp)* → Ru* + (Cp)*", "values": "as above"}, {"step": "(Cp)* → cyclo[CCHCHCHCH]* + H*", "values": "as above"}, {"step": "cyclo[CCHCHCHCH]* → CHCHCHCCH*", "times": "2", "rev-vdW-DF2": [-0.46, 0.46, 8.4, 9.3, 9.8], "r²SCAN+rVV10": [-0.54, 0.48, 8.2, 9.1, 9.7], "optB88-vdW": [-0.4, 0.49, 8.1, 9.0, 9.6], "RPBE": [-0.42, 0.47, 8.4, 9.2, 9.8], "bonds_at_the_saddle": "C–C 1.89 Å", "log10_prefactor": 13.3}, {"step": "CHCHCHCCH* → CHCCHCHC* + H*", "times": "2", "rev-vdW-DF2": [-0.4, 0.37, 10.4, 10.9, 11.3], "r²SCAN+rVV10": [-0.46, 0.38, 10.2, 10.8, 11.2], "optB88-vdW": [-0.36, 0.38, 10.2, 10.8, 11.2], "RPBE": [-0.41, 0.36, 10.4, 11.0, 11.4], "bonds_at_the_saddle": "C–H 1.61 Å", "log10_prefactor": 14.2}, {"step": "CHCCHCHC* → CCHCHC* + CH*", "times": "2", "rev-vdW-DF2": [-1.01, 0.57, 7.2, 8.2, 9.0], "r²SCAN+rVV10": [-1.15, 0.56, 7.3, 8.3, 9.0], "optB88-vdW": [-0.9, 0.65, 6.3, 7.5, 8.3], "RPBE": [-0.92, 0.62, 6.7, 7.8, 8.5], "bonds_at_the_saddle": "C–C 1.89 Å", "log10_prefactor": 13.2}, {"step": "CH* → C* + H*", "rev-vdW-DF2": [-0.12, 0.9, 5.1, 6.6, 7.6], "r²SCAN+rVV10": [-0.23, 0.88, 5.3, 6.8, 7.8], "optB88-vdW": [-0.03, 1.01, 4.0, 5.7, 6.8], "RPBE": [-0.03, 0.97, 4.4, 6.0, 7.1], "bonds_at_the_saddle": "C–H 1.47 Å", "log10_prefactor": 14.5}, {"step": "CH* + C* → CHC*", "rev-vdW-DF2": [1.05, 1.58, -3.8, -0.8, 1.3], "r²SCAN+rVV10": [1.2, 1.72, -5.2, -2.0, 0.2], "optB88-vdW": [0.97, 1.55, -3.5, -0.6, 1.4], "RPBE": [0.96, 1.52, -3.1, -0.3, 1.7], "bonds_at_the_saddle": "C–C 1.92 Å", "log10_prefactor": 13.1}, {"step": "2 CHC* → CCHCHC*", "times": "1/2", "values": "as above"}, {"step": "2 H* → H2*, with no saddle by assumption", "times": "5/2", "note": "Many starts of H2* fell apart as they relaxed on the learned potential PET-MAD, so the simulation lets it split and rejoin with no saddle, beside any path that has one. DFT didn't test that.", "reaction_energy_eV": {"rev-vdW-DF2": 0.81, "r²SCAN+rVV10": 0.92}}, {"step": "H2* → H2(g)", "times": "5/2", "rev-vdW-DF2": [0.53, 0.53, 9.0, 9.9, 10.5], "r²SCAN+rVV10": [0.68, 0.68, 7.4, 8.6, 9.4], "optB88-vdW": [0.47, 0.47, 9.6, 10.4, 10.9], "RPBE": [0.32, 0.32, 11.3, 11.8, 12.1], "log10_prefactor": 14.6}, {"step": "Ru* → Ru(s)", "values": "as above"}]}, "by_thermodynamics": {"about": "Each reactant's most favourable overall reaction by itself or with the film, whatever its rate, among the calculated solids and this network's gases, by rev-vdW-DF2's free energy at 300 °C.", "RuCp2": {"reaction": "RuCp2(g) → Ru(s) + 15/2 C(s) + 5/2 CH4(g)", "electronic energy, and free energy at 200, 300 and 400 °C with each gas at 1 bar, in eV": {"rev-vdW-DF2": [-4.56, -5.42, -5.58, -5.74], "r²SCAN+rVV10": [-4.64, -5.5, -5.66, -5.82], "optB88-vdW": [-4.73, -5.59, -5.76, -5.91], "RPBE": [-3.37, -4.23, -4.39, -4.54]}, "agreement": "The functionals agree on the sign at 300 °C, where they differ by up to 1.37 eV, or 26% of its mean size."}, "CH3OH": {"reaction": "CH3OH(g) → 1/4 CO2(g) + 3/4 CH4(g) + 1/2 H2O(g)", "electronic energy, and free energy at 200, 300 and 400 °C with each gas at 1 bar, in eV": {"rev-vdW-DF2": [-0.68, -0.99, -1.04, -1.09], "r²SCAN+rVV10": [-0.7, -1.01, -1.06, -1.11], "optB88-vdW": [-0.68, -0.99, -1.04, -1.1], "RPBE": [-0.78, -1.09, -1.15, -1.2]}, "agreement": "The functionals agree on the sign at 300 °C, where they differ by up to 0.11 eV, or 10% of its mean size."}}, "decomposition_in_the_gas": {"method": "Single points in Gaussian bases in our DFT code, on PBE0-D3(BJ) structures, for the single steps that a search with the learned potential OrbMol-v2 found likeliest. Saddles have transition-state theory's rates, and bonds that break without one a ceiling, from rejoining at every collision. The rates are for 10 Pa of the vapour in 100 Pa of N2, and are forward ones alone, so less is lost where the products rejoin. Surfaces, chains and routes of several steps aren't counted, and can be far faster. Against 5 measured rates of silanes' and aluminium alkyls' eliminations at high pressure, the rates were off by a mean factor of 18.1 in ωB97M-V, 19.8 in PBE0-D3(BJ) and 86.0 in r²SCAN-D4. As free-energy barriers, in ωB97M-V, 8 differences between them of over 0.2 eV (0.68 on average) were 29% off, and 100% had the right sign. So ωB97M-V missed our pass mark (tenfold, with differences under 50% off and 85% right in sign). No transition metal's rate was checked, nor the slowing at low pressure. These rates aren't in the simulation.", "RuCp2": {"fastest_at_400_°C": "RuCp2 → Ru(cyclo[CCHCHCHCH])Cp + H", "log10 of a ceiling on the calculated channels' forward rate per second at 200, 300 and 400 °C": {"ωB97M-V": [-35.8, -26.4, -19.7], "PBE0-D3(BJ)": [-33.4, -24.4, -18.0], "r²SCAN-D4": [-32.1, -23.3, -17.1], "ωB97M(2)": [-35.1, -25.8, -19.2], "CCSD(T)": [-34.8, -25.5, -19.0]}}, "CH3OH": {"fastest_at_400_°C": "CH3OH → CH3 + OH", "log10 of a ceiling on the calculated channels' forward rate per second at 200, 300 and 400 °C": {"ωB97M-V": [-27.2, -20.1, -15.0], "PBE0-D3(BJ)": [-26.3, -19.3, -14.4], "r²SCAN-D4": [-24.5, -17.9, -13.2], "ωB97M(2)": [-27.5, -20.3, -15.2], "CCSD(T)": [-26.8, -19.7, -14.8]}}}}, "simulated_growth": {"about": "Simulated every 25 °C. Growth is the metal's atoms a nm² in the last cycle, and counts from 0.15. It's unlimited, as in chemical vapour deposition, if it's over 30 or if a dose of the precursor by itself still deposits over a quarter as much after 200 to 1,900 s of it, on the shared steps, which lack any traps or routes that this cycle's add. That deposit may then still be changing, by tenfold or more. What one reactant deposits otherwise is named at about that share, and etching is a net loss of the metal. Such rates assume an endless supply of gas. Self-limited growth needn't be saturated, since the cycle may clear the residues that stop a reactant by itself. A window is where growth is self-limited, the metal's share of the deposit is within 9 at.% of the film's, the precursor doesn't go on depositing with its residues, and no foreign solid is named. One is named only if it's favoured at the end of every dose (in unlimited growth, of the precursor's), among the elements and the incomplete set of compounds, nearly all binary, that were calculated. The face also has to hold over one atom a nm² of each of its foreign elements, even if only in whole ligands, so a solid may be favoured within a window too. Of several, the one that gains most for each of its atoms is named, though another may be more stable. All four functionals put every checked deposition from a halide, a carbonyl or RuO4 too far uphill, by about half of its enthalpy's mean size, so a lack of growth, or etching, may be false even where they agree.", "doubt": "The precursor's carbon has no sink in the model's main runs, so any that stays shuts the face, and limits the growth by assumption. A lack of deposition by the precursor alone, or a window's upper end, is therefore no sign that it's stable. In the other limit, if its carbon can also become graphite with no barrier, which may be too easy, the precursor alone first goes on depositing at 325 °C in rev-vdW-DF2. Only bare C atoms and chains become graphite, so any other fragments can jam the face, and delay that by over 100 K.", "rev-vdW-DF2": {"outcomes": {"50 to 650 °C": "no growth of Ru, with solid C favoured"}, "°C": [100, 150, 200, 250, 300, 350, 400], "Ru in a cycle": [0, 0, 0, 0, 0, 0, 0], "Ru from the precursor alone, with no sink for its carbon": [0, 0, 0, 0, 0, 0, 0], "Ru from the precursor alone, if its residues can form solids, and its carbon graphite, with no barrier": [0, 0, 0, 0, 0.011, 2.7, 3.6], "C left in broken ligands by its first dose": [16, 17, 17, 18, 18, 18, 18], "at_400_°C_where_the_cycles_give_no_growth": {"left_on_each_nm2": {"CCHCHC*": 4.4, "C2*": 0.074}, "most_limiting_step": "CH3OH* → CH3O* + H*, in the dose and purge of CH3OH. Its barrier on the bare face is 0.48 eV. Made ten times faster both ways, it raises the growth a few cycles later from 3.1e-07 to 7.4e-07, the most of 34 tried that pile up no residue. Over the last 20 of 200 more cycles the mean growth is 1e-06 with that haste, and 6.6e-07 without."}}, "r²SCAN+rVV10": {"outcomes": {"50 to 650 °C": "no growth of Ru, with solid C favoured"}, "°C": [100, 150, 200, 250, 300, 350, 400], "Ru in a cycle": [0, 0, 0, 0, 0, 0, 0], "Ru from the precursor alone, with no sink for its carbon": [0, 0, 0, 0, 0, 0, 0], "Ru from the precursor alone, if its residues can form solids, and its carbon graphite, with no barrier": [0, 0, 0, 0, 0, 0.19, 2.9], "C left in broken ligands by its first dose": [16, 17, 17, 17, 18, 18, 18], "at_400_°C_where_the_cycles_give_no_growth": {"left_on_each_nm2": {"CCHCHC*": 4.4}, "most_limiting_step": "The face is still slowly filling with C, of which the doses remove less than they bring."}}, "optB88-vdW": {"outcomes": {"50 to 650 °C": "no growth of Ru, with solid C favoured"}, "°C": [100, 150, 200, 250, 300, 350, 400], "Ru in a cycle": [0, 0, 0, 0, 0, 0, 0], "Ru from the precursor alone, with no sink for its carbon": [0, 0, 0, 0, 0, 0, 0], "Ru from the precursor alone, if its residues can form solids, and its carbon graphite, with no barrier": [0, 0, 0, 0, 0, 2.7, 5.4], "C left in broken ligands by its first dose": [16, 16, 18, 18, 18, 18, 18], "at_400_°C_where_the_cycles_give_no_growth": {"left_on_each_nm2": {"CCHCHC*": 4.4, "C2*": 0.058}, "most_limiting_step": "C2H2* → C2H2(g), in the dose and purge of CH3OH. Its barrier on the bare face is 3.18 eV. Made ten times faster both ways, it raises the growth a few cycles later from 1.2e-05 to 2.1e-05, the most of 30 tried that pile up no residue. Over the last 20 of 200 more cycles the mean growth is 7.8e-05 with that haste, and 1.2e-05 without."}}, "RPBE": {"outcomes": {"50 to 575 °C": "no growth of Ru", "600 to 650 °C": "no growth of Ru, with solid C favoured"}, "°C": [100, 150, 200, 250, 300, 350, 400], "Ru in a cycle": [0, 0, 0, 0, 0, 0, 0], "Ru from the precursor alone, with no sink for its carbon": [0, 0, 0, 0, 0, 0, 0], "Ru from the precursor alone, if its residues can form solids, and its carbon graphite, with no barrier": [0, 0, 0, 0, 0, 0, 0], "C left in broken ligands by its first dose": [0, 0, 0, 0, 0, 0, 0], "at_400_°C_where_the_cycles_give_no_growth": {"left_on_each_nm2": {"C*": 1.8, "O*": 1.6}, "most_limiting_step": "The face is still slowly filling with C, of which the doses remove less than they bring."}}, "rev-vdW-DF2, if every adsorbate crowds every other": {"50 to 650 °C": "no growth of Ru, with solid C favoured"}}, "one_simulated_cycle": {"about": "Cycle 100 of rev-vdW-DF2's simulation at 400 °C, on each nm². Only the largest amounts are given.", "doses": [{"dose": "RuCp2", "gases_given_off_less_taken_up": {"H2(g)": 0.008}, "left_after_its_purge": {"CCHCHC*": 4.4, "C2*": 0.089}}, {"dose": "CH3OH", "gases_given_off_less_taken_up": {"CH3OH(g)": -0.037, "H2(g)": 0.036, "HCHO(g)": 0.031, "CO(g)": 0.0067}, "left_after_its_purge": {"CCHCHC*": 4.4, "C2*": 0.074}}]}, "simulated_window_up_to_400_°C": {"rev-vdW-DF2": "none", "r²SCAN+rVV10": "none", "optB88-vdW": "none", "RPBE": "none", "agreement": "No functional has one.", "rev-vdW-DF2, if every adsorbate crowds every other": "none"}}